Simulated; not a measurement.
{"property": "binding energies and charge levels of a defect pair", "host": "zinc-blende ZnS", "formula": "ZnS", "space_group": "F-43m", "defect": "Ag on a site of Zn next to Na on a site of Zn", "symbol": "Ag_Zn–Na_Zn", "method": "The defects' values and the gaps are calculated by DFT, and not measured. The main ones are the hybrid HSE06's, with r²SCAN's beside them where those were obtained. The program is the DFT code (and for some runs version 0.2.0), a plane-wave PAW code, at 420 eV, with one mean-value k-point in each supercell. In every functional the cell is held at r²SCAN's lattice, and the host's sites and the distances between them are r²SCAN's. At each charge r²SCAN relaxed many starts in the small cell (sites, bonds made or broken, spins and random moves), and the best of those in the main cell. HSE06 then relaxed the best few at the charges that might be stable, with further starts where a carrier might settle on one atom. Charged cells have Kumagai and Oba's correction (Phys. Rev. B 89, 195205), by our own code, with the static permittivity. Band edges are the perfect crystal's in the same functional, a hybrid's from a coarse mesh plus r²SCAN's change to a fine one, and they aren't shifted to the measured gap. As a check of the size, r²SCAN's lowest structures were relaxed again in the large cell. There is no spin–orbit coupling, dispersion term or vibrational energy. Each run's spin is collinear and fixed. Open shells with no net spin were tried only on dangling bonds in a covalent crystal, or where some moments had turned over by themselves. Holes on separate anions were mostly tried only with parallel spins, so their net spin is undecided.", "known_error": "Against 60 measured levels of pairs, most of them in Si and none a deep one in an oxide, this method's HSE06 missed by 0.09 eV on average and by at most 0.42, so close levels or spins may be in the wrong order, and 14 of the 60 came out metastable or at or beyond a band's edge. Against 18 measured binding energies HSE06 missed by 0.21 eV on average and by at most 0.74, nearly always binding too strongly. Other functionals' values weren't checked against measurements. Levels in wide-gap oxides and nitrides are probably less sure, since they move with the share of exact exchange. The large cell moved about 95% of r²SCAN's levels and bindings by 0.09 eV or less, though it tends to move a layered host's further. Searching 61 defects again, with three times the random moves, found a lower state in HSE06 for 5 of them, by 0.2 to 0.5 eV, and at 7 of 183 stable charges.", "definitions": "The two parts are nearest neighbours of their kinds of site, and an interstitial lies beside its partner or on an atom beside it. A binding energy is the separate parts' energy less the pair's, so it's positive where they attract. At a fixed charge the parts share it in the cheapest way that their counted states allow, which may leave a hole (h⁺) or an electron (e⁻) to the crystal. At a given Fermi level each has its own stable charge, and electrons come and go at that level. A neutral defect is the lowest of its neutral state and its charged ones with their carriers given to the crystal, at the band's edge or self-trapped. Each charge has the lowest sites, shape and spin that were found for it, so a level may join states on unlike sites. Levels are thermodynamic. Stable charges, structures and unlabelled values are HSE06's. A level at or just beyond an edge is of a localised state, and may lie inside the real gap, above all where HSE06's is too narrow. Another functional's values are for the same charges, from its own valence band, and may lie outside its own gap. They're left out where no such state was obtained in it, or its lowest isn't counted. A state isn't counted if a carrier has over 30% of its weight spread on the far half of the atoms, so shallow, hydrogen-like levels are missing, and such a donor or acceptor shows as charged across the gap. Nor is one in which the host breaks down at an extreme charge, by joining its anions with more holes than the parts bring or by further atoms leaving their sites, though most that have a milder charge's shape do count, as do most pairs with v_O at +2. Such states weren't searched in full. A state's energy is its cell's less the perfect cell's, with its electrons exchanged at the valence band's top and no reservoir for its atoms. Its nearest atoms are in Å from its middle. An atom's moment is the spin in its share of the cell, which can be a neighbour's dangling bond's. A small v is a vacancy.", "notes_with_values_in_HSE06_unless_they_name_another_method": ["Some of these results are doubtful; see the notes after them."], "band_gap_eV": {"HSE06": 3.37, "r2SCAN": 2.7}, "binding_energies": {"at_fixed_charge": [{"reaction": "Ag_Zn(+1) + Na_Zn(-1) + h⁺ → Ag_Zn–Na_Zn(+1)", "binding_eV": {"HSE06": 1.01}}, {"reaction": "Ag_Zn(+1) + Na_Zn(-1) → Ag_Zn–Na_Zn(0)", "binding_eV": {"HSE06": 0.96, "r2SCAN": 0.33, "r2SCAN_in_the_large_cell": 0.32}}, {"reaction": "Ag_Zn(0) + Na_Zn(-1) → Ag_Zn–Na_Zn(-1)", "binding_eV": {"HSE06": 0.18, "r2SCAN": 0.09, "r2SCAN_in_the_large_cell": 0.09}}, {"reaction": "Ag_Zn(-1) + Na_Zn(-1) → Ag_Zn–Na_Zn(-2)", "binding_eV": {"HSE06": -0.49, "r2SCAN": -0.48, "r2SCAN_in_the_large_cell": -0.48}}], "by_fermi_level_in_HSE06": [{"fermi_level": "the valence band's top", "reaction": "Ag_Zn(+1) + Na_Zn(-1) → Ag_Zn–Na_Zn(+1) + e⁻", "binding_eV": {"HSE06": 1.01}}, {"fermi_level": "mid-gap", "reaction": "Ag_Zn(-1) + Na_Zn(-1) → Ag_Zn–Na_Zn(-2)", "binding_eV": {"HSE06": -0.49}}, {"fermi_level": "the conduction band's bottom", "reaction": "Ag_Zn(-1) + Na_Zn(-1) → Ag_Zn–Na_Zn(-2)", "binding_eV": {"HSE06": -0.49}}], "between_neutral_defects_in_HSE06": {"binding_eV": {"HSE06": 1.0}, "with_their_carriers_in_the_crystal": ["Na_Zn(-1)"]}, "further_apart_in_r2SCAN": {"charge": -2, "about": "Some pairings beyond nearest neighbours, on the nearest pair's kinds of site, each relaxed once at its spin, with no search. A negative energy means that it's bound more strongly.", "pairings": [{"sites_apart_Å": 5.39, "energy_above_the_nearest_pair_eV": {"r2SCAN": -0.21}}]}}, "stable_charges_in_HSE06": [1, 0, -1, -2], "charge_transition_levels": [{"transition": "(+1/0)", "above_valence_band_eV": {"HSE06": 0.05}, "below_conduction_band_in_HSE06_eV": 3.32}, {"transition": "(0/-1)", "above_valence_band_eV": {"HSE06": 0.81, "r2SCAN": 0.23, "r2SCAN_in_the_large_cell": 0.21}, "below_conduction_band_in_HSE06_eV": 2.56}, {"transition": "(-1/-2)", "above_valence_band_eV": {"HSE06": 1.27, "r2SCAN": 0.97, "r2SCAN_in_the_large_cell": 0.96}, "below_conduction_band_in_HSE06_eV": 2.1}], "parts_alone": {"Ag_Zn": {"stable_charges_in_HSE06": [1, 0, -1], "charge_transition_levels": [{"transition": "(+1/0)", "above_valence_band_eV": {"HSE06": 0.03, "r2SCAN": -0.01, "r2SCAN_in_the_large_cell": -0.02}, "below_conduction_band_in_HSE06_eV": 3.34}, {"transition": "(0/-1)", "above_valence_band_eV": {"HSE06": 0.6, "r2SCAN": 0.4, "r2SCAN_in_the_large_cell": 0.39}, "below_conduction_band_in_HSE06_eV": 2.78}]}, "Na_Zn": {"stable_charges_in_HSE06": [-1], "charge_transition_levels": []}}, "states": [{"method": "HSE06", "charge": 2, "stable_for_fermi_levels_eV": null, "net_spin_μB": 2, "structure": "One S lies between the sites, with 1 S at 2.03 Å, 1 Ag at 2.44 Å, 1 Zn at 2.60 Å and 1 Na at 3.21 Å. One Ag lies on a 4-fold site of Zn, with 4 S at 2.44 to 2.48 Å. One Na lies between the sites, with 7 S at 2.58 to 3.22 Å and 3 Zn at 2.88 to 2.95 Å. A 4-fold site of Zn is empty, 1.66 Å from the S, 3.69 Å from the Ag and 1.72 Å from the Na. A 4-fold site of S is empty, 1.22 Å from the S, 2.23 Å from the Ag and 4.05 Å from the Na. The two empty sites are 2.33 Å apart. Of the host's other atoms, these have drawn apart: Zn–S from 2.33 to 3.77 Å. Its largest moments, in μB, are 0.43 on S, 0.29 on Ag, 0.27 on S, 0.24 on S, 0.18 on S and 0.10 on S.", "energy_eV": {"HSE06": -2437.658}, "of_which_Kumagai_Oba_correction_eV": 0.529}, {"method": "HSE06", "charge": 1, "stable_for_fermi_levels_eV": [0.0, 0.05], "net_spin_μB": 1, "structure": "One Ag lies 0.69 Å from a 4-fold site of Zn, with 3 S at 2.34 to 2.48 Å and 1 Na at 2.94 Å. One Na lies between the sites, with 6 S at 2.59 to 3.22 Å, 2 Zn at 2.89 to 2.92 Å and 1 Ag at 2.94 Å. A 4-fold site of Zn is empty, 4.42 Å from the Ag and 1.74 Å from the Na. Those two atoms are 2.94 Å apart. Of the host's other atoms, these have drawn together: S–S from 3.81 to 2.10 Å. Of the host's other atoms, these have drawn apart: Zn–S from 2.33 to 3.62 Å. Its largest moments, in μB, are 0.24 on S, 0.19 on Ag, 0.14 on S and 0.12 on S.", "energy_eV": {"HSE06": -2438.083}, "of_which_Kumagai_Oba_correction_eV": 0.128, "nearest_atoms": ["Ag -1.81 0.11 -1.63", "Na 0.35 -0.47 0.29", "S 2.21 1.91 2.09", "S 0.73 2.07 0.61", "S -2.65 1.88 -2.90", "S -2.60 -1.18 0.19", "S 2.86 -1.06 -0.06", "S 0.06 -1.08 2.79", "S 0.14 -1.02 -2.67", "Zn 1.61 -2.47 -1.37", "Zn -1.24 -2.54 1.60", "S 0.12 -3.67 0.02"], "next_state_found": {"method": "HSE06", "higher_by_eV": {"HSE06": 0.18}, "net_spin_μB": 1, "structure": "One S lies between the sites, with 1 S at 2.08 Å, 1 Ag at 2.48 Å and 2 Zn at 2.57 to 2.58 Å. One Na lies 0.45 Å from a 4-fold site of Zn, with 4 S at 2.58 to 2.72 Å. One Ag lies 0.89 Å from a 4-fold site of Zn, with 3 S at 2.33 to 2.48 Å. A 4-fold site of S is empty, 1.08 Å from the S, 5.42 Å from the Na and 2.75 Å from the Ag. Its largest moments, in μB, are 0.24 on S, 0.23 on Ag, 0.15 on S and 0.14 on S."}}, {"method": "HSE06", "charge": 0, "stable_for_fermi_levels_eV": [0.05, 0.81], "net_spin_μB": 0, "structure": "One Ag lies 0.64 Å from a 4-fold site of Zn, with 3 S at 2.37 to 2.45 Å and 1 Na at 2.85 Å. One Na lies between the sites, with 6 S at 2.59 to 3.20 Å, 1 Ag at 2.85 Å and 2 Zn at 2.90 Å. A 4-fold site of Zn is empty, 4.39 Å from the Ag and 1.79 Å from the Na. Those two atoms are 2.85 Å apart. Of the host's other atoms, these have drawn together: S–S from 3.81 to 2.10 Å. Of the host's other atoms, these have drawn apart: Zn–S from 2.33 to 3.61 Å.", "energy_eV": {"HSE06": -2438.033}, "of_which_Kumagai_Oba_correction_eV": 0, "nearest_atoms": ["Ag -1.69 0.08 -1.69", "Na 0.29 -0.46 0.29", "S 2.15 1.92 2.15", "S 0.67 2.07 0.68", "S -2.77 1.91 -2.77", "S 0.22 -1.09 -2.67", "S -2.67 -1.09 0.22", "S 2.82 -1.06 0.00", "S 0.00 -1.06 2.82", "Zn -1.35 -2.46 1.59", "Zn 1.59 -2.46 -1.35", "S 0.07 -3.65 0.07"], "next_state_found": {"method": "HSE06", "higher_by_eV": {"HSE06": 0.13}, "net_spin_μB": 0, "structure": "One Ag lies 0.78 Å from a 4-fold site of Zn, with 4 S at 2.35 to 2.81 Å. One Na lies 0.56 Å from a 4-fold site of Zn, with 4 S at 2.60 to 2.77 Å. Those two atoms are 3.55 Å apart. Of the host's other atoms, these have drawn together: S–S from 3.81 to 2.11 Å. Of the host's other atoms, these have drawn apart: Zn–S from 2.33 to 3.71 Å."}}, {"method": "HSE06", "charge": -1, "stable_for_fermi_levels_eV": [0.81, 1.27], "net_spin_μB": 1, "structure": "One Ag lies on a 4-fold site of Zn, with 4 S at 2.40 to 2.49 Å. One Na lies on a 4-fold site of Zn, with 4 S at 2.55 to 2.59 Å. Those two atoms are 3.73 Å apart. Its largest moments, in μB, are 0.39 on S, 0.22 on Ag and 0.21 on S.", "energy_eV": {"HSE06": -2437.22}, "of_which_Kumagai_Oba_correction_eV": 0.129, "nearest_atoms": ["Ag -1.32 0.01 -1.32", "Na 1.32 -0.01 1.32", "S -0.08 1.65 -0.08", "S -2.67 1.50 -2.67", "S 0.17 -1.44 -2.69", "S -2.69 -1.44 0.17", "S 2.89 -1.47 -0.05", "S -0.05 -1.47 2.89", "S 2.84 1.44 2.84"]}, {"method": "HSE06", "charge": -2, "stable_for_fermi_levels_eV": [1.27, 3.37], "net_spin_μB": 0, "structure": "One Na lies on a 4-fold site of Zn, with 4 S at 2.51 to 2.58 Å. One Ag lies on a 4-fold site of Zn, with 4 S at 2.45 to 2.52 Å. Those two atoms are 3.75 Å apart.", "energy_eV": {"HSE06": -2435.949}, "of_which_Kumagai_Oba_correction_eV": 0.546, "nearest_atoms": ["Na -1.33 0.01 1.32", "Ag 1.33 -0.01 -1.32", "S 0.02 -1.63 -0.02", "S 2.78 1.42 0.10", "S -0.10 1.41 -2.78", "S 2.78 -1.47 -2.78", "S 0.14 1.46 2.83", "S -2.84 1.46 -0.14", "S -2.80 -1.49 2.81"]}], "search": {"charges_tried": [-4, -3, -2, -1, 0, 1, 2, 3, 4], "r2SCAN_relaxations_in_the_small_cell": 409, "r2SCAN_relaxations_in_the_main_cell": 35, "HSE06_relaxations": 27}, "host_crystal": {"lattice": "relaxed in r²SCAN", "primitive_cell_Å": ["2.6945 -2.6945 0.0000", "-2.6945 0.0000 -2.6945", "2.6945 2.6945 0.0000"], "atoms_Å": ["Zn 0.0000 0.0000 0.0000", "S 1.3472 -1.3472 -1.3472"], "static_permittivity_in_r2SCAN_xx_yy_zz": [8.5, 8.5, 8.5], "supercells": {"small": {"atoms": 64, "nearest_image_Å": 10.8}, "main": {"atoms": 216, "nearest_image_Å": 16.2, "matrix": [[-3, 0, 3], [-3, 0, -3], [-3, -6, -3]], "k_point": [0.23, -0.23, -0.25]}, "large": {"atoms": 512, "nearest_image_Å": 21.6}}}, "notes_on_the_results": {"notes_with_values_in_HSE06_unless_they_name_another_method": ["Ag_Zn–Na_Zn(+1) has more bonds between the host's anions than at -2, so its further holes may be held by the rearranged host as much as by the defect.", "Na_Zn(0) has a state whose carrier is too diffuse for this cell (35% of it is on the far half of the atoms), which isn't counted. As the cell gives it, it would be stable by up to 0.18 eV, so a level near that band may be missing."]}, "run_times": ["search of many r²SCAN relaxations, four at a time, in the small cell, 13 runs (64 atoms): 447 to 2,013 s each on 16 vCPUs (AMD EPYC).", "r²SCAN relaxation, in the main cell, 37 runs: 4 to 18 s each on one H100.", "HSE06 band edges, in the primitive cell (2 atoms): 10 s on 32 vCPUs (AMD EPYC).", "r²SCAN band edges, in the primitive cell, 2 runs (2 atoms): 5 to 21 s each on 32 vCPUs (AMD EPYC).", "HSE06 relaxation, in the main cell, 28 runs: 10 to 66 s each on one H100.", "r²SCAN relaxation, in the large cell, 5 runs: 10 to 30 s each on one H100."]}